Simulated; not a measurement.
{"formula": "Sc8As4PS3", "space_group": "R-3m", "property": "orbital make-up of the electronic states", "method": {"name": "r²SCAN, with Löwdin's projections of the states", "program": "our DFT code", "known_error": "In our tests on 61 crystals, our DFT code and VASP agreed within 0.05 eV on a centre and 1 point on a share nine times in ten, but another choice of orbitals often changes a share by 10 to 60% of itself, and typically moves a centre by 0.1 eV, or by 0.3 for an early metal's d and 0.7 for a metal's p."}, "notes": ["Our DFT code projects the states on free atoms' orbitals, made orthogonal by Löwdin's method, and our own script averages over energy, so counts and shares are approximate.", "A shell's centre is the mean energy of the middle 80% of its filled states, over all its element's atoms, and its marks are the means around their 10% and 90% points. Its count includes its share of the bonds, so a formally empty shell has one too.", "Energies are from the Fermi level, and states are counted down to −17 eV. A shell may have gaps between its marks, so its centre is a mean and needn't be a level. Weight in a distant band can pull a mark far out, and the centre too.", "Densities of states are of both spins, and are converged to about 5%, except beside narrow peaks and in dips. Those at the Fermi level are averaged over about 0.1 eV, so beside a steep edge they take in its tail.", "The rest of the states lies in shells that aren't named, such as most elements' outer s, or in no orbital, as between the atoms. Most metals' empty p shells aren't projected on, so their neighbours' counts and shares take in part of that weight.", "The d shell of Sc is wide enough to take in part of the neighbours' states, so its weight in the filled states and at the Fermi level can be too high."], "values": {"filled_shells": {"Sc 3d": {"electrons_per_atom": 1.8, "centre_eV": -3.39, "lower_mark_eV": null, "upper_mark_eV": -0.6}, "As 4s": {"electrons_per_atom": 1.6, "centre_eV": -11.49, "lower_mark_eV": -12.1, "upper_mark_eV": -10.5}, "As 4p": {"electrons_per_atom": 4.1, "centre_eV": -3.32, "lower_mark_eV": -5.2, "upper_mark_eV": -2.1}, "P 3p": {"electrons_per_atom": 4.1, "centre_eV": -3.48, "lower_mark_eV": -5.2, "upper_mark_eV": -2.2}, "S 3p": {"electrons_per_atom": 4.8, "centre_eV": -5.27, "lower_mark_eV": -6.2, "upper_mark_eV": -3.7}}, "states_at_the_fermi_level_per_eV_per_atom": 0.33, "mean_states_per_eV_per_atom_in_ranges_from_the_fermi_level": {"−1.5 to 0 eV": 0.14, "−0.3 to 0 eV": 0.26, "0 to 0.3 eV": 0.38, "0 to 1.5 eV": 0.73}, "shares_at_the_fermi_level_percent": {"Sc 3d": 83, "As 4p": 6, "S 3p": 3, "P 3p": 1, "the rest": 6}, "states_at_the_fermi_level_per_eV_per_atom_of_its_element": {"Sc 3d": 0.55, "As 4s": 0.003, "As 4p": 0.08, "P 3p": 0.066, "S 3p": 0.058}}, "structure": {"cell": {"a": 7.581, "c": 18.561}, "sites": [["Sc", "6c", 0, 0, 0.25], ["Sc", "18h", 0.1648, 0.8352, 0.5821], ["As", "3a", 0, 0, 0], ["As", "9e", 0.5, 0, 0], ["P", "3b", 0, 0, 0.5], ["S", "9d", 0.5, 0, 0.5]], "relaxed_in": "r²SCAN", "starting_structure": "a calculated one from the Alexandria database"}, "ground_state": {"method": "r²SCAN", "program": "our DFT code", "energy_above_hull_meV_per_atom": 7, "magnetic_order": "none"}, "notes_on_the_results": {"notes": ["Part of Sc 3d lies far down, among the s bands, which pull its lower mark down to −8.5 eV, so that isn't given as a value.", "Within 1.5 eV of the Fermi level the density of states, per eV and atom and averaged over about 0.1 eV, is highest (1.31) at the upper end of that range. Within 1.5 eV of the Fermi level it is lowest (0.059) at −1.15 eV."]}, "run_times": {"this_property": ["Our DFT code, r²SCAN single point with density of states (16 atoms, 6×6×6 k-mesh, 11×11×11 k-mesh for the density of states): 35 s on 16 vCPUs (AMD EPYC)."]}}